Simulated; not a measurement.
{"formula": "NiPd6Pt", "space_group": "P4/mmm", "property": "band gap", "method": {"name": "HSE06, without phonons or spin–orbit coupling", "program": "dft", "known_error": "In our tests HSE06 closed several narrow gaps, of up to 0.3 eV, and an optical one of 0.75 eV. A zero can also be false where the real crystal has a lower symmetry."}, "notes": ["The remaining notes are on the crystal's structure and ground state.", "r²SCAN can give a metal moments that are too large, or that the real one lacks, and can choose the wrong order."], "structure": {"cell": {"a": 3.874, "c": 7.746}, "sites": [["Ni", "1a", 0, 0, 0], ["Pd", "1c", 0.5, 0.5, 0], ["Pd", "1d", 0.5, 0.5, 0.5], ["Pd", "4i", 0, 0.5, 0.2416], ["Pt", "1b", 0, 0, 0.5]], "relaxed_in": "r²SCAN", "starting_structure": "a calculated one from the Alexandria database"}, "values": {"band_gap_eV": 0.0}, "ground_state": {"method": "r²SCAN", "program": "dft", "energy_above_hull_meV_per_atom": 37, "band_gap_eV": 0.0, "band_gap_with_spin_orbit_eV": 0.0, "magnetic_order": "ferromagnetic"}, "notes_on_the_results": {"notes": ["Neither spin has a gap at the Fermi level in HSE06."]}, "run_times": {"this_property": ["HSE06 single point with band energies (8 atoms, 128 k-points, bands at 8 k-points, spin-polarised): 4.8 min on 16 vCPUs (AMD EPYC).", "HSE06 single point (8 atoms, 128 k-points, spin-polarised): 77 s on 16 vCPUs (AMD EPYC).", "Together these used 97 vCPU-minutes."]}}